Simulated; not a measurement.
{"subject": "Diffusion of one Fe adatom on Ta(100)", "series": ["Adatoms on Ta(100), in which the adatom changes", "Fe adatoms on metals' bcc (100) faces, in which the substrate's metal changes"], "substrate": "The cell has Ta₉₆ and one adatom, in 13.18 × 13.18 Å at 90°, and is 23.7 Å high. It was cut from the bcc crystal (a = 3.294 Å in r²SCAN+rVV10), and its lowest 32 atoms are held. The clean slab was relaxed in each semilocal method, also from one random shake, which found nothing lower by over 0.02 eV. No other reconstruction was tried, whatever the real face does.", "method": {"r²SCAN+rVV10": "Plane-wave PAW in the DFT code, with a cutoff of 510 eV (the middle of a smooth one), 3 × 3 k-points centred on Γ, Gaussian smearing of 0.15 eV extrapolated to zero, and a dipole correction. Spin is collinear, with a free moment. Each site and saddle is converged to 0.03 eV/Å on DFT's own forces, and each saddle's DFT curvature along its path is negative or nearly zero, unless a doubt says otherwise. Forces had an SCF tolerance of 1e-6 eV an atom, which is looser than the default. Each energy had the default, and the program's search for lower electronic states.", "PBEsol": "Converged in the same way at its own lattice constant (-0.4%), with a cutoff of 420 eV. Its points began at r²SCAN+rVV10's, and it had no search of its own for other sites or paths.", "RPBE": "Converged in the same way at its own lattice constant (+1.4%), with a cutoff of 420 eV. Its points began at r²SCAN+rVV10's, and it had no search of its own for other sites or paths.", "search": "The learned potential PET-OMat-S v1.0.0, corrected to this case's 17 r²SCAN+rVV10 points, proposed the structures. From 5 unlike places it found 2 sites and traced 2 paths between sites, and 2 exchanges with one surface atom, of which DFT followed the lowest if it came within about 0.6 eV of the hops. Every energy here is DFT's, but which sites a saddle joins, and the stability of each point in other directions, rest on that corrected potential. An exchange that DFT didn't follow can still end far below the adatom's lowest site.", "left_out": "The energies have no zero-point or thermal part, and no spin–orbit coupling. The cell is neutral, and the surface has no defects but those named."}, "known_errors": ["Against 87 measured barriers on flat faces, mostly of metals, r²SCAN+rVV10's median error is 26% (0.08 eV), more often too high than too low, which misses our mark of 20%. Between cases that share an adatom or a substrate and differ by over 0.1 eV, it has the right order in 169 of 186 pairs, with a mean error of 47% of the mean difference. The measurements have errors too, and those of different laboratories sometimes differ severalfold. On the 67 that all three have, the median errors are 25% in r²SCAN+rVV10, 26% in PBEsol and 19% in RPBE.", "Against 26 measured adsorption energies of metal atoms, nearly all on metals, r²SCAN+rVV10's median error is 26% (0.53 eV; always guessing the measured median gives 15%), and it binds too strongly in 21. That misses our mark of 10%.", "A harder search from other starts, begun on another potential, was made for 24 random cases of this sort. It changed none of 31 barriers by over 0.03 eV, and 2 more had a value in only one of the searches. Rearranged structures are only met by chance, and it met one over 0.1 eV below the usual search's lowest in 1 of those cases. In one its lowest site was 1.6 eV (20%) higher.", "In 15 random cases on flat metals, two more layers with a finer k-mesh and more vacuum changed barriers by a mean of 0.01 eV (2% of their mean size) and at most 0.03 eV, and adsorption energies by a mean of 0.04 eV (1% or less of their mean size) and at most 0.14 eV. In 1 case the larger cell gave no barrier. In one more the two cells' lowest sites were unlike structures, 2.8 eV apart.", "In 11 random cases on flat metals, a wider cell changed barriers by a mean of 0.01 eV (3% of their mean size) and at most 0.07 eV, and adsorption energies by a mean of 0.04 eV (1% of their mean size) and at most 0.11 eV. In one more the two cells' lowest sites were unlike structures, 1.1 eV apart."], "meanings": "An adsorption energy is from the clean slab and the free atom, and is negative where the atom binds. A barrier for hopping is the highest saddle on the lowest route that was found from the adatom's lowest site to a copy of it, less that site's energy. A structure counts as rearranged, and not as a site, if an atom of the slab has left its place, or if the adatom lies over 2 Å below where it would touch the slab from above (by covalent radii).", "energies_eV": {"barrier for hopping, in the easiest direction": {"r²SCAN+rVV10": 1.269, "PBEsol": 1.255, "RPBE": 1.229}, "adsorption energy": {"r²SCAN+rVV10": -4.73, "PBEsol": -5.843, "RPBE": -4.465}}, "agreement_between_methods": ["The barrier for hopping spans 0.040 eV among these 3 methods, or 3% of their mean size.", "The adsorption energy spans 1.378 eV among these 3 methods, or 27% of their mean size.", "They agree on the sign of each energy that more than one of them gives."], "rates_per_second": {"about": "At 25, 100, 250 and 400 °C, for crossing one copy of that saddle from the site that its barrier counts from, by transition-state theory with no tunnelling or recrossing. Every method takes r²SCAN+rVV10's prefactors, which treat the adatom alone, on a held slab, as a quantum harmonic oscillator. The prefactors haven't been checked against measurements, and an error of 0.1 eV in a barrier changes a rate 49-fold at 25 °C and 5.6-fold at 400 °C.", "hopping, in the easiest direction": {"prefactor": "5.2e12, 5.2e12, 5.1e12, 5.1e12 (from vibrations of 5.0, 5.0 and 5.7 THz at the site, and 3.8 and 7.2 THz across the saddle)", "r²SCAN+rVV10": "1.8e-9, 3.7e-5, 3.1e0, 1.6e3", "PBEsol": "3.2e-9, 5.8e-5, 4.2e0, 2.1e3", "RPBE": "8.7e-9, 1.3e-4, 7.4e0, 3.2e3", "fastest_over_slowest": "4.7, 3.5, 2.4, 2"}}, "routes_in_r²SCAN+rVV10": {"barrier for hopping, in the easiest direction": "Routes of this height span the whole plane. On the corrected potential one of them has 2 moves, of 1.7 and 1.7 Å, and advances by (-3.3, 0.0) Å."}, "sites_and_saddles_in_r²SCAN+rVV10": {"lowest site": {"place": "a fourfold hollow", "nearest_neighbours_A": "4 Ta at 2.55, 1 Ta at 2.98", "height_over_the_clean_slab's_outermost_atom_A": 1.41, "most_displaced_atom_of_the_slab": "Ta, by 0.17 Å", "adatom's_Bader_charge_e": -0.7, "adatom's_Hirshfeld_moment_muB": 2.37, "cell's_moment_muB": 1.11, "change_in_the_work_function_eV": 0.02, "atoms_around_the_adatom_A": "Fe 0.00 0.00 0.00; Ta -1.55 -1.55 -1.31; Ta 1.55 -1.55 -1.31; Ta -1.55 1.55 -1.31; Ta 1.55 1.55 -1.31; Ta 0.00 0.00 -2.98"}, "saddle of the hop": {"energy_over_the_lowest_site_eV": 1.269, "place": "0.4 Å from a bridge", "nearest_neighbours_A": "1 Ta at 2.25, 1 Ta at 2.26, 1 Ta at 2.60", "height_over_the_clean_slab's_outermost_atom_A": 0.92, "most_displaced_atom_of_the_slab": "Ta, by 0.47 Å", "adatom's_Bader_charge_e": -0.66, "adatom's_Hirshfeld_moment_muB": 2.04, "cell's_moment_muB": 1.61, "change_in_the_work_function_eV": 0.15, "adatom's_rough_share_of_the_motion_along_the_path": 0.91, "atoms_around_the_adatom_A": "Fe 0.00 0.00 0.00; Ta 2.09 0.37 -0.77; Ta -2.09 0.37 -0.77; Ta 0.00 -1.18 -2.31; Ta 0.00 1.95 -2.20; Ta 1.65 -2.78 -0.89; Ta -1.65 -2.78 -0.89; Ta -1.69 3.64 -0.90; Ta 1.69 3.64 -0.90"}, "other site 1": {"energy_over_the_lowest_site_eV": 1.242, "place": "a bridge", "nearest_neighbours_A": "2 Ta at 2.22", "height_over_the_clean_slab's_outermost_atom_A": 0.87, "most_displaced_atom_of_the_slab": "Ta, by 0.49 Å", "adatom's_Bader_charge_e": -0.7, "adatom's_Hirshfeld_moment_muB": 1.7, "cell's_moment_muB": 1.3, "change_in_the_work_function_eV": 0.16, "atoms_around_the_adatom_A": "Fe 0.00 0.00 0.00; Ta 2.10 0.00 -0.71; Ta -2.10 0.00 -0.71; Ta 0.00 1.56 -2.20; Ta 0.00 -1.57 -2.20; Ta -1.68 3.20 -0.84; Ta 1.68 3.20 -0.84; Ta -1.68 -3.22 -0.84; Ta 1.68 -3.22 -0.84"}}, "clean_surface": {"work_function_eV": {"r²SCAN+rVV10": 3.9, "PBEsol": 3.87, "RPBE": 3.62}, "top_layer's_d_band_centre_from_the_Fermi_level_eV": {"r²SCAN+rVV10": {"Ta": 0.92}}}, "free_atom": {"moment_muB": {"r²SCAN+rVV10": 4.0, "PBEsol": 4.0, "RPBE": 4.0}}, "notes_on_the_results": {"doubts": ["The methods give the adatom unlike spins at its lowest site, with 2.4 μB in r²SCAN+rVV10, 0.9 μB in PBEsol and 1.4 μB in RPBE."]}, "run_times": ["r²SCAN+rVV10 relaxation of a bulk metal in the DFT code (1 atoms): 12 s on 8 vCPUs (AMD EPYC).", "r²SCAN+rVV10 relaxation of a clean slab (96 atoms): 1,426 s on 16 vCPUs (AMD EPYC).", "search for sites and paths on the learned potential PET-OMat-S v1.0.0 (97 atoms): 144 s on 8 vCPUs (AMD EPYC).", "r²SCAN+rVV10 single points that steer the search in the DFT code, 3 runs (97 atoms): 21 to 40 s each on one H100.", "search for sites and paths on the learned potential PET-OMat-S v1.0.0, corrected to the DFT points so far, 4 runs (97 atoms): 139 to 218 s each on 8 vCPUs (AMD EPYC, Intel Xeon).", "r²SCAN+rVV10 points that settle a minimum, and its search for lower states, in the DFT code, 2 runs (97 atoms): 89 to 153 s each on one H100.", "r²SCAN+rVV10 points that settle a saddle, and its search for lower states, in the DFT code (97 atoms): 134 s on one H100.", "r²SCAN+rVV10 single point of a clean slab, with the search for lower states, in the DFT code (96 atoms): 67 s on one H100.", "r²SCAN+rVV10 states of a free atom in the DFT code (1 atoms): 74 s on 8 vCPUs (AMD EPYC).", "r²SCAN+rVV10 single points for the adatom's vibrations in the DFT code, 2 runs (97 atoms): 81 to 88 s each on one H100.", "PBEsol relaxation of a bulk metal in the DFT code (1 atoms): 8 s on 8 vCPUs (AMD EPYC).", "PBEsol relaxation of a clean slab, 2 runs (96 atoms): 50 to 502 s each on 16 vCPUs (AMD EPYC).", "PBEsol single point of a clean slab, with the search for lower states, in the DFT code (96 atoms): 601 s on 16 vCPUs (AMD EPYC).", "PBEsol states of a free atom in the DFT code (1 atoms): 20 s on 8 vCPUs (AMD EPYC).", "PBEsol points that settle a minimum, and its search for lower states, in the DFT code (97 atoms): 58 s on one H100.", "PBEsol points that settle a saddle, and its search for lower states, in the DFT code (97 atoms): 72 s on one H100.", "RPBE relaxation of a bulk metal in the DFT code (1 atoms): 9 s on 8 vCPUs (AMD EPYC).", "RPBE relaxation of a clean slab, 2 runs (96 atoms): 108 to 612 s each on 16 vCPUs (AMD EPYC, Intel Xeon).", "RPBE single point of a clean slab, with the search for lower states, in the DFT code (96 atoms): 774 s on 16 vCPUs (Intel Xeon).", "RPBE states of a free atom in the DFT code (1 atoms): 76 s on 8 vCPUs (AMD EPYC).", "RPBE points that settle a minimum, and its search for lower states, in the DFT code (97 atoms): 62 s on one H100.", "RPBE points that settle a saddle, and its search for lower states, in the DFT code (97 atoms): 67 s on one H100."]}